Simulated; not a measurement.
{"formula": "FeIr3Al2", "space_group": "P4/mmm", "property": "relaxed structure and formation energy", "method": {"name": "r²SCAN", "program": "our DFT code", "known_error": "On magnetic metals in our tests, it missed measured formation enthalpies by 0.08 eV per atom and volumes by 2% on average. Its competing phases and elements may have used any of our builds. Put on one zero, their energies agreed within 0.13 meV per atom in nine of ten, but about one magnetic run in fifty ended in another state."}, "notes": ["A learned potential took the relaxation's first steps, and DFT finished it. No distortion of lower symmetry was looked for, except any that an order of spins or orbitals brings, so the crystal may be unstable against one.", "The values with spin–orbit coupling rest on a further run, with no atom moved and the spins started along c. All the others leave it out. In our tests on six compounds, our DFT code and VASP differed by 0.01 eV per atom on average in the coupling's effect on the formation energy.", "The hull is built from a list of measured and predicted phases of these elements, in the same method. Most of those were relaxed by a learned potential and then loosely by DFT, which in a few left the potential's cell as it was.", "In our tests the cohesive energies of 22 transition metals missed by 0.4 eV per atom on average, and a compound carries its elements' errors in proportion.", "The states at the Fermi level are averaged over about 0.1 eV.", "A label such as Ir1 counts that element's sites, in the structure's order.", "The formation energy is relative to ferromagnetic bcc Fe, fcc Ir and fcc Al.", "Our list of phases has no other structure of this formula, so none was compared.", "r²SCAN puts the magnetic metals Cr, Fe and Co too low in energy beside many of their compounds, so one that has been made can seem unstable, most of all where that element is among its competing phases. In our tests, the formation energies of CoSb, Co₂P, Zr₂Co, HfCo₂, FeGe, FeSi and Cr₃Si lay about 0.1 to 0.2 eV per atom above measured ones, but those of Pt's alloys with Cr or Fe (CrPt₃, FePt, FePt₃ and Fe₃Pt) lay about as far below.", "r²SCAN can give a metal moments that are too large, or that the real one lacks, and can choose the wrong order."], "values": {"formation_energy_eV_per_atom": -0.753, "energy_above_hull_meV_per_atom": 15, "cohesive_energy_eV_per_atom": 6.29, "band_gap_eV": 0.0, "states_at_fermi_level_per_eV_per_atom": 0.22, "unenhanced_sommerfeld_coefficient_mJ_per_K2_per_mol_of_atoms": 0.53, "density_g_per_cm3": 14.11, "volume_Å3_per_atom": 13.47, "magnetic_order": "ferromagnetic", "kind_of_order_is_decided_in_this_method": true, "net_moment_μB_per_formula_unit": 4.37, "formation_energy_with_spin_orbit_eV_per_atom": -0.729, "band_gap_with_spin_orbit_eV": 0.0, "states_at_fermi_level_with_spin_orbit_per_eV_per_atom": 0.23, "dimensions_of_bonding": 3, "is_polar": false, "nearest_neighbours_Å": {"Ir–Al": 2.58, "Fe–Ir": 2.61}, "neighbours": {"Fe": "8 Ir at 2.61 Å, 4 Fe at 2.99 Å and 2 Al at 3.00 Å", "Ir1": "8 Al at 2.60 Å and 6 Ir (2 at 2.98 and 4 at 2.99 Å)", "Ir2": "4 Al at 2.58 Å, 4 Fe at 2.61 Å and 6 Ir (1 at 2.98, 4 at 2.99 and 1 at 3.07 Å)", "Al": "8 Ir (4 at 2.58 and 4 at 2.60 Å), 5 Al (4 at 2.99 and 1 at 3.03 Å) and 1 Fe at 3.00 Å"}, "lowest_mixture_of_other_formulas": [{"formula": "FeIr4Al3", "space_group": "Im-3m", "share_of_atoms": 0.667, "formation_energy_eV_per_atom": -0.835, "structure_is_from": "our own calculations"}, {"formula": "Ir2FeAl", "space_group": "P4/mmm", "share_of_atoms": 0.333, "formation_energy_eV_per_atom": -0.632, "structure_is_from": "our own calculations"}], "energy_above_that_mixture_meV_per_atom": 15}, "structure": {"cell": {"a": 2.99, "c": 9.036}, "sites": [["Fe", "1a", 0, 0, 0], ["Ir", "1d", 0.5, 0.5, 0.5], ["Ir", "2h", 0.5, 0.5, 0.1698], ["Al", "2g", 0, 0, 0.3325]], "relaxed_in": "r²SCAN", "before_relaxation": {"source": "a calculated one from the Alexandria database", "space_group": "P4/mmm", "cell": {"a": 2.991, "c": 9.206}, "sites": [["Fe", "1a", 0, 0, 0], ["Ir", "1d", 0.5, 0.5, 0.5], ["Ir", "2h", 0.5, 0.5, 0.1712], ["Al", "2g", 0, 0, 0.332]]}}, "run_times": {"relaxation_and_ground_state": ["The learned potential PET-OMat, first guess at the structure, which DFT may not use (6 atoms): 9 s on 4 vCPUs (AMD EPYC).", "Our DFT code, r²SCAN single point, 13 runs: from 7 s (6 atoms, 486 k-points, light settings) to 19 s (6 atoms, 1,152 k-points, spin-polarised) on 4 vCPUs, summing to 2.7 min.", "Our DFT code, r²SCAN single point, 6 runs (spin-polarised): from 8 s (12 atoms, 400 k-points, light settings) to 26 s (24 atoms, 288 k-points) on 16 vCPUs (AMD EPYC), summing to 91 s.", "Our DFT code, r²SCAN relaxation, 4 runs (spin-polarised): from 8 s (6 atoms, 486 k-points, 5 steps) to 60 s (24 atoms, 288 k-points, 4 steps) on 16 vCPUs (AMD EPYC), summing to 90 s.", "Our DFT code, r²SCAN single point with band energies (6 atoms, 1,152 k-points, bands at 247 k-points, spin-polarised): 10 s on 16 vCPUs (AMD EPYC).", "Our DFT code, r²SCAN single point with density of states (6 atoms, 288 k-points, 2,304-point k-mesh for the density of states, spin-polarised): 26 s on 4 vCPUs (Intel Xeon).", "Our DFT code, r²SCAN+SOC single point with density of states (6 atoms, 288 k-points, 2,304-point k-mesh for the density of states): 18 s on 16 vCPUs (AMD EPYC).", "Together these used 69 vCPU-minutes."]}}